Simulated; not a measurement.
{"formula": "TlNpSnBr6", "space_group": "P-31c", "property": "refractive index and optical absorption", "method": {"name": "r²SCAN+rVV10 by independent particles, moved to HSE06's gap, without excitons, local fields, phonons or spin–orbit coupling", "program": "dft", "known_error": "We have no test on magnets, and in our tests on 54 other crystals with direct gaps over 1.2 eV, it missed the refractive index measured below the gap by 3% on average."}, "notes": ["In a magnet one shift for all transitions is crude, and those within an ion's own shell, which colour many such crystals, are missing. With Tl and Np, spin–orbit coupling could lower the edge by anything from almost nothing to about 1.2 eV, and no value from this spectrum is corrected for that. If p, d or f levels of Tl and Np form a band edge, spin–orbit coupling mixes them, which can brighten a weak or forbidden transition, though not one that parity forbids, and can shrink the spread between polarisations. r²SCAN+rVV10 misplaces the f levels of Np, so the transitions from or to them are unreliable.", "Spin–orbit coupling, which is left out, splits a partly filled f shell, and may change the gap and this spectrum markedly.", "The onsets share the error of HSE06's gap. We have no test on such magnets, and in our tests on four magnetic dioxides of actinides HSE06 missed the measured gap by 0.3 eV on average.", "The remaining notes are on the crystal's structure and ground state.", "A partly filled 5f shell has several states in r²SCAN, and a calculation can end in one that is up to 0.1 eV per atom above the lowest, with another gap and another ranking of the magnetic orders.", "The ground state's moments on neptunium are the spins alone, without the orbital moments that spin–orbit coupling brings. The real moments on neptunium, and their order, may be quite different, or they may vanish.", "r²SCAN puts the filled 5f levels of neptunium too high and the empty ones too low, so the real gap may be much wider than r²SCAN's, as it was by 1.5 to 2 eV in our tests of three dioxides.", "r²SCAN+rVV10 can choose the wrong magnetic order, or give one to a crystal that really has none."], "caution": "The crystal's structure or ground state is in some doubt; see the notes after the results.", "structure": {"cell": {"a": 7.564, "c": 13.632}, "sites": [["Tl", "2b", 0, 0, 0], ["Np", "2c", "1/3", "2/3", 0.25], ["Sn", "2d", "2/3", "1/3", 0.25], ["Br", "12i", 0.0074, 0.3716, 0.1265]], "relaxed_in": "r²SCAN+rVV10", "starting_structure": "a calculated one from the Alexandria database"}, "values": {"refractive_index_at_long_wavelengths": 1.96, "electronic_permittivity": 3.84, "refractive_index_at_589_nm": 2.02, "refractive_index_at_589_nm_by_polarisation": {"across c": 2.03, "along c": 2.01}, "birefringence_at_long_wavelengths": 0.021, "birefringence_at_589_nm": 0.021, "abbe_number": 22, "onset_of_direct_absorption_at_1_per_μm_eV": 4.13, "onset_above_band_gap_eV": 0.79, "onset_of_direct_absorption_at_10_per_μm_eV": 4.48, "direct_absorption_at_589_nm_per_μm": 0, "efficiency_of_an_ideal_solar_cell_0.5_μm_thick_by_direct_absorption_percent": 0.4}, "ground_state": {"method": "r²SCAN+rVV10", "program": "dft", "energy_above_hull_meV_per_atom": 74, "magnetic_order": "ferromagnetic", "kind_of_order_is_decided_in_this_method": false}, "notes_on_the_results": {"notes": ["Every transition is moved up by 1.46 eV, which makes the least direct gap 3.34 eV, as in HSE06. That is also its band gap.", "The transition across r²SCAN+rVV10's least direct gap, at Γ, is forbidden or nearly so: its Kane energy 2|p|²/m is under 0.01 eV. The first transition at that point whose mean Kane energy is 1 eV or more lies 1.39 eV higher.", "Direct absorption that is under 1 per μm, but can still matter in a thick piece, begins at the least direct gap of 3.34 eV.", "Some polarisation reaches 1 per μm at 4.09 eV, and at 4.21 eV all of them do, a spread of 0.12 eV. By axis, it is first reached at 4.21 eV across c and 4.09 eV along c.", "Up to 10 eV, the mean ε₂, smoothed by 0.1 eV, has peaks of 1.7 at 4.7 eV, 5.6 at 5.6 eV and 7.8 at 7.1 eV.", "The remaining notes are on the crystal's structure and ground state.", "The magnetic order is undecided, since the lowest states are too close to rank with confidence. The spins lie 7.6 Å or more apart and hardly couple, so they would be paramagnetic at all but the lowest temperatures."]}, "run_times": {"this_property": ["HSE06 single point with band energies (18 atoms, 12 k-points, bands at 2 k-points, spin-polarised): 13 min on 16 vCPUs (Intel Xeon).", "HSE06 single point with band energies (18 atoms, 12 k-points, bands at 2 k-points, spin-polarised): 3.3 min on 32 vCPUs (Intel Xeon).", "PBEsol+U single point, 3 runs (18 atoms, 2×2×2 k-mesh, spin-polarised): 25 s to 2.9 min each on 4 vCPUs (Intel Xeon), summing to 4.1 min.", "PBEsol+U search for the lowest filling of the orbitals (18 atoms, 2×2×2 k-mesh, spin-polarised, light settings): 3.8 min on 4 vCPUs (Intel Xeon).", "r²SCAN+rVV10 single point with independent-particle optics, 2 runs (18 atoms, 75 k-points, spin-polarised): 1.7 min (1 k-point for the optics, 62 empty bands) and 22 min (138 empty bands, k·p interpolation between the k-points) on 16 vCPUs (Intel Xeon).", "Together these used 12 vCPU-hours."]}}